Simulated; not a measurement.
{"formula": "ScAsTe", "space_group": "P4/nmm", "property": "relaxed structure and formation energy", "method": {"name": "r²SCAN", "program": "dft", "known_error": "On compounds other than oxides and halides in our tests, it missed measured formation enthalpies by 0.06 eV per atom and volumes by 1.6% on average. Its competing phases and elements may have used any of our builds. Put on one zero, their energies agreed within 0.13 meV per atom in nine of ten, but about one magnetic run in fifty ended in another state."}, "notes": ["A learned potential took the relaxation's first steps, and DFT finished it. No distortion of lower symmetry was looked for, except any that an order of spins or orbitals brings, so the crystal may be unstable against one.", "The values with spin–orbit coupling rest on a further run, with no atom moved. All the others leave it out.", "The hull is built from a list of measured and predicted phases of these elements, in the same method. Most of those were relaxed by a learned potential and then loosely by DFT, which in a few left the potential's cell as it was.", "In our tests the cohesive energies of 22 transition metals missed by 0.4 eV per atom on average, and a compound carries its elements' errors in proportion.", "The states at the Fermi level are averaged over about 0.1 eV.", "The formation energy is relative to hcp Sc (ferromagnetic in r²SCAN, unlike the real metal; the moments lower that metal by about 40 meV per Sc atom), black As (not its usual form) and trigonal Te."], "structure": {"origin_choice": 2, "cell": {"a": 3.911, "c": 8.773}, "sites": [["Sc", "2c", 0.25, 0.25, 0.2477], ["As", "2a", 0.75, 0.25, 0], ["Te", "2c", 0.25, 0.25, 0.6313]], "relaxed_in": "r²SCAN", "before_relaxation": {"source": "a calculated one from the Alexandria database", "space_group": "P4/nmm", "origin_choice": 2, "cell": {"a": 3.94, "c": 8.663}, "sites": [["Sc", "2c", 0.25, 0.25, 0.2483], ["As", "2a", 0.75, 0.25, 0], ["Te", "2c", 0.25, 0.25, 0.6302]]}}, "values": {"formation_energy_eV_per_atom": -1.083, "energy_above_hull_meV_per_atom": 73, "cohesive_energy_eV_per_atom": 4.14, "band_gap_eV": 0.0, "states_at_fermi_level_per_eV_per_atom": 0.32, "unenhanced_sommerfeld_coefficient_mJ_per_K2_per_mol_of_atoms": 0.74, "density_g_per_cm3": 6.12, "volume_Å3_per_atom": 22.37, "magnetic_order": "none", "formation_energy_with_spin_orbit_eV_per_atom": -1.08, "band_gap_with_spin_orbit_eV": 0.0, "states_at_fermi_level_with_spin_orbit_per_eV_per_atom": 0.32, "dimensions_of_bonding": 3, "is_polar": false, "nearest_neighbours_Å": {"As–As": 2.77, "Sc–As": 2.92, "Sc–Te": 2.96}, "neighbours": {"Sc": "4 As at 2.92 Å and 5 Te (4 at 2.96 and 1 at 3.37 Å)", "As": "4 As at 2.77 Å and 4 Sc at 2.92 Å", "Te": "5 Sc (4 at 2.96 and 1 at 3.37 Å)"}, "shortest_distances_of_other_pairs_Å": {"Sc–Sc": 3.91}, "lowest_mixture_of_other_formulas": [{"formula": "Sc2Te3", "space_group": "Fddd", "share_of_atoms": 0.556, "formation_energy_eV_per_atom": -1.443, "structure_is_from": "the Materials Project"}, {"formula": "ScAs", "space_group": "Fm-3m", "share_of_atoms": 0.222, "formation_energy_eV_per_atom": -1.593, "structure_is_from": "the Materials Project"}, {"formula": "As", "share_of_atoms": 0.222}], "energy_above_that_mixture_meV_per_atom": 73}, "notes_on_the_results": {"notes": ["Through its 4 As and 5 Te, Sc shares faces with 4 Sc, edges with 8 Sc, and corners with 4 Sc.", "The strongest bonds, judged by their lengths, form a three-dimensional network, which would be layers without the Sc–Te bonds of 3.37 Å or more.", "Another structure of this formula, one from Alexandria in space group Pnma, lies 20 meV per atom below the crystal. That structure has a formation energy of −1.102 eV per atom and 22.5 Å³ per atom, and is listed with 12 atoms in its primitive cell. On its own mesh of k-points, that structure's gap is 0.4 eV in r²SCAN (a full calculation, which looks between those k-points, may find it up to 1 eV narrower, or closed).", "No lower state came from starting with parallel spins."]}, "run_times": {"relaxation_and_ground_state": ["The learned potential PET-MAD, first guess at the structure, which DFT may not use (6 atoms): 17 s on 4 vCPUs (AMD EPYC).", "r²SCAN single point, 5 runs (6 atoms): from 7 s (256 k-points, light settings) to 13 s (256 k-points, spin-polarised, light settings) on 4 vCPUs (AMD EPYC), summing to 50 s.", "r²SCAN relaxation (6 atoms, 294 k-points, 6 steps): 16 s on 4 vCPUs (AMD EPYC).", "r²SCAN relaxation (6 atoms, 648 k-points, 5 steps): 10 s on 16 vCPUs (AMD EPYC).", "r²SCAN single point with band energies (6 atoms, 300 k-points, bands at 160 k-points): 14 s on 4 vCPUs (AMD EPYC).", "r²SCAN single point with density of states (6 atoms, 128 k-points, 1,024-point k-mesh for the density of states): 11 s on 4 vCPUs (AMD EPYC).", "r²SCAN+SOC single point with density of states (6 atoms, 128 k-points, 1,024-point k-mesh for the density of states): 15 s on 16 vCPUs (AMD EPYC).", "Together these used 14 vCPU-minutes."]}}